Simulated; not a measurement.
{"formula": "GeSiON2", "space_group": "Cm", "property": "Raman spectrum", "method": {"name": "harmonic modes at Γ, from force constants, Born charges and Raman tensors by perturbation theory in r²SCAN, with Placzek's formula for a powder's areas at 532 nm and 300 K, off resonance", "program": "The DFT code, with our own scripts for the modes, their symmetries and their areas", "known_error": "In our tests on 40 insulators, half of 110 measured Raman lines were met within 1.4%, and nine in ten within 7%; the line of largest area was the one that is measured strongest in 8 of 10 crystals (whose spectra we took from memory), and no efficiency was set against a measured one."}, "notes": ["Strongest means of largest area. Widths aren't calculated, and a narrow line may stand taller.", "Only a few kinds of bond are examined in naming a mode's motion, so it may also stretch others.", "Stability away from Γ wasn't calculated.", "The remaining notes are on the crystal's structure and ground state.", "The gap in r²SCAN is typically 20 to 30% too narrow, by our tests."], "structure": {"cell": {"a": 5.623, "b": 9.077, "c": 4.987, "beta": 90.49}, "sites": [["Ge", "4b", 0, 0.1781, 0], ["Si", "4b", 0.195, 0.3266, 0.4952], ["O", "2a", 0.1119, 0, 0.9485], ["O", "2a", 0.6585, 0, 0.4212], ["N", "4b", 0.2124, 0.2989, 0.8346], ["N", "4b", 0.4633, 0.2734, 0.354]], "relaxed_in": "r²SCAN", "starting_structure": "a calculated one from the Materials Project"}, "values": {"lines_allowed_by_symmetry": 27, "strongest_line_cm-1": 251, "strongest_line_percent_of_area": 40, "strongest_line_efficiency_1e-9_per_cm_per_sr": 110, "total_efficiency_1e-9_per_cm_per_sr": 270, "lines": [{"frequency_cm-1": 156, "symmetry": "A′", "area_percent_of_strongest": 46, "kinetic_energy_and_motion": "O 58%, N 23%"}, {"frequency_cm-1": 195, "symmetry": "A′", "area_percent_of_strongest": 15, "kinetic_energy_and_motion": "O 61%, Si 15%"}, {"frequency_cm-1": 210, "symmetry": "A″", "area_percent_of_strongest": 2, "kinetic_energy_and_motion": "Si 37%, Ge 35%, N 16%"}, {"frequency_cm-1": 251, "symmetry": "A′", "area_percent_of_strongest": 100, "kinetic_energy_and_motion": "O 45%, N 34%, Ge 18%"}, {"frequency_cm-1": 261, "symmetry": "A″", "area_percent_of_strongest": "<1", "kinetic_energy_and_motion": "Ge 93%"}, {"frequency_cm-1": 277, "symmetry": "A′", "area_percent_of_strongest": 17, "kinetic_energy_and_motion": "O 39%, N 30%, Ge 20%"}, {"frequency_cm-1": 281, "symmetry": "A′", "area_percent_of_strongest": 7, "kinetic_energy_and_motion": "O 42%, Ge 35%, N 15%"}, {"frequency_cm-1": 314, "symmetry": "A″", "area_percent_of_strongest": "<1", "kinetic_energy_and_motion": "Ge 58%, N 40%"}, {"frequency_cm-1": 356, "symmetry": "A′", "area_percent_of_strongest": 6, "kinetic_energy_and_motion": "N 47%, O 30%, Ge 22%"}, {"frequency_cm-1": 367, "symmetry": "A″", "area_percent_of_strongest": 2, "kinetic_energy_and_motion": "N 54%, Ge 27%, Si 19%"}, {"frequency_cm-1": 445, "symmetry": "A′", "area_percent_of_strongest": 6, "kinetic_energy_and_motion": "N 38%, O 33%, Si 25%"}, {"frequency_cm-1": 454, "symmetry": "A″", "area_percent_of_strongest": 2, "kinetic_energy_and_motion": "N 74%, Si 20%"}, {"frequency_cm-1": 499, "symmetry": "A′", "area_percent_of_strongest": 10, "kinetic_energy_and_motion": "O 52%, Ge 38%"}, {"frequency_cm-1": 500, "symmetry": "A″", "area_percent_of_strongest": 6, "kinetic_energy_and_motion": "Si 64%, N 21%"}, {"frequency_cm-1": 576, "symmetry": "A′", "area_percent_of_strongest": 5, "kinetic_energy_and_motion": "Si 44%, Ge 28%, N 21%"}, {"frequency_cm-1": 587, "symmetry": "A″", "area_percent_of_strongest": 1, "kinetic_energy_and_motion": "Si 80%, N 16%"}, {"frequency_cm-1": 697, "symmetry": "A′", "area_percent_of_strongest": 4, "kinetic_energy_and_motion": "Si 83%"}, {"frequency_cm-1": 793, "symmetry": "A″", "area_percent_of_strongest": 1, "kinetic_energy_and_motion": "N 60%, O 21%"}, {"frequency_cm-1": 804, "symmetry": "A′", "area_percent_of_strongest": 3, "kinetic_energy_and_motion": "N 86%"}, {"frequency_cm-1": 831, "symmetry": "A′", "area_percent_of_strongest": 6, "kinetic_energy_and_motion": "N 76%, Si 21%"}, {"frequency_cm-1": 852, "symmetry": "A″", "area_percent_of_strongest": 4, "kinetic_energy_and_motion": "N 58%, O 34%"}, {"frequency_cm-1": 904, "symmetry": "A″", "area_percent_of_strongest": 1, "kinetic_energy_and_motion": "N 83%; stretches Si–N"}, {"frequency_cm-1": 922, "symmetry": "A″", "area_percent_of_strongest": 1, "kinetic_energy_and_motion": "N 63%, O 29%"}, {"frequency_cm-1": 926, "symmetry": "A′", "area_percent_of_strongest": "<1", "kinetic_energy_and_motion": "N 78%, Si 21%; stretches Si–N"}, {"frequency_cm-1": 957, "symmetry": "A′", "area_percent_of_strongest": 4, "kinetic_energy_and_motion": "N 84%, Si 15%; stretches Si–N"}, {"frequency_cm-1": 972, "symmetry": "A″", "area_percent_of_strongest": "<1", "kinetic_energy_and_motion": "N 68%, Si 17%, O 15%; stretches Si–N"}, {"frequency_cm-1": 1064, "symmetry": "A″", "area_percent_of_strongest": "<1", "kinetic_energy_and_motion": "O 66%, N 23%; stretches Si–O"}], "optical_modes_by_where_symmetry_allows_them": {"Raman and infrared": "14A′ + 13A″"}, "mean_electronic_permittivity": 3.51}, "ground_state": {"method": "r²SCAN", "program": "dft", "energy_above_hull_meV_per_atom": 51, "magnetic_order": "none"}, "notes_on_the_results": {"notes": ["In the vibration at 251 cm⁻¹, with the largest move of an atom taken as 0.1 Å, the first-order changes of length include +0.01 to +0.03 Å for Ge–N (1.82 to 1.83 Å long).", "For the three strongest lines, the sites with at least 15% of the kinetic energy are: N1 (29%), O2 (26%), O1 (19%) and Ge (18%) in the A′ line at 251 cm⁻¹; O2 (44%) and N2 (22%) in the A′ line at 156 cm⁻¹; O1 (23%), N2 (21%), Ge (20%) and O2 (15%) in the A′ line at 277 cm⁻¹. An element's sites are numbered in the structure's order.", "Polar modes are given at their transverse frequencies, with only the Raman area that is scattered within about 15 cm⁻¹ of those. Their longitudinal and oblique waves scatter at other frequencies, up to 1135 cm⁻¹, and are left out of the lines, the total and the shares."]}, "run_times": {"this_property": ["r²SCAN DFPT Γ-point phonons, permittivity and Born charges with their ground state (10 atoms, 72 k-points, further k-points of its own for the field's response): 46 s on 4 vCPUs (Intel Xeon 6975P-C).", "r²SCAN DFPT Raman tensors and χ⁽²⁾ with their ground state (10 atoms, 36 k-points, 80-point k-mesh for the density and further k-points of its own for the field's response): 72 s on 16 vCPUs (Intel Xeon).", "Together these used 22 vCPU-minutes."]}}